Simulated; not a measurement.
{"formula": "SrYNi10", "space_group": "Pmmm", "property": "electric field gradients and quadrupole couplings", "method": {"name": "r²SCAN", "program": "our DFT code", "known_error": "In our tests on 74 crystals, none a known magnet or with a U, 83 quadrupole couplings lay typically 10% from the measured ones, but small ones can be far off, and in four salts with nearly degenerate d orbitals Fe's Mössbauer splittings were mostly 1.6 to 3 times too large."}, "notes": ["The gradients are for atoms at rest. Vzz is the tensor's principal value of largest size. A coupling is the size of eQVzz/h, for the isotope's tabulated quadrupole moment Q (Stone, IAEA, INDC(NDS)-0833, 2021). A site's number counts its element's sites in the structure's order.", "The gradients are those of the magnetic state, whose order, uneven filling of the orbitals or slight distortion can give a site a gradient or an asymmetry that the structure's symmetry forbids. Where it makes a site's atoms differ, the largest is given. An NQR line leaves out the hyperfine field of that order, which would split it.", "The remaining notes are on the crystal's structure and ground state.", "r²SCAN can give a metal moments that are too large, or that the real one lacks, and can choose the wrong order."], "caution": "Some of these results are doubtful; see the notes after them.", "structure": {"cell": {"a": 3.903, "b": 4.928, "c": 8.542}, "sites": [["Sr", "1a", 0, 0, 0], ["Y", "1g", 0, 0.5, 0.5], ["Ni", "1d", 0.5, 0, 0.5], ["Ni", "1f", 0.5, 0.5, 0], ["Ni", "2q", 0, 0, 0.3396], ["Ni", "2r", 0, 0.5, 0.1744], ["Ni", "4v", 0.5, 0.255, 0.258]], "relaxed_in": "r²SCAN", "starting_structure": "a calculated one, made by putting other elements into a structure from the Materials Project or the Crystallography Open Database and relaxing it with the learned potential PET-OMat"}, "values": {"sites": {"Sr": {"Vzz_1e21_V_per_m2": 4.95, "asymmetry": 0.04, "isotope": "87Sr", "quadrupole_coupling_size_MHz": 36.5, "highest_NQR_line_MHz": 6.08}, "Y": {"Vzz_1e21_V_per_m2": 6.61, "asymmetry": 0.07}, "Ni1": {"Vzz_1e21_V_per_m2": 1.41, "asymmetry": 0.36, "Vzz_axis": "along b", "isotope": "61Ni", "quadrupole_coupling_size_MHz": 5.51, "highest_NQR_line_MHz": 2.82}, "Ni2": {"Vzz_1e21_V_per_m2": 1.54, "asymmetry": 0.4, "Vzz_axis": "along b", "isotope": "61Ni", "quadrupole_coupling_size_MHz": 6.02, "highest_NQR_line_MHz": 3.09}, "Ni3": {"Vzz_1e21_V_per_m2": 1.03, "asymmetry": 0.14, "Vzz_axis": "along a", "isotope": "61Ni", "quadrupole_coupling_size_MHz": 4.05, "highest_NQR_line_MHz": 2.03}, "Ni4": {"Vzz_1e21_V_per_m2": -0.17, "asymmetry": 0.29, "Vzz_axis": "along b", "isotope": "61Ni", "quadrupole_coupling_size_MHz": 0.674, "highest_NQR_line_MHz": 0.342}, "Ni5": {"Vzz_1e21_V_per_m2": 1.51, "asymmetry": 0.38, "Vzz_axis": "at 90° to its shortest bond (to Ni)", "isotope": "61Ni", "quadrupole_coupling_size_MHz": 5.92, "highest_NQR_line_MHz": 3.03}}}, "ground_state": {"method": "r²SCAN", "program": "our DFT code", "energy_above_hull_meV_per_atom": 21, "magnetic_order": "ferromagnetic"}, "notes_on_the_results": {"notes": ["At Ni4, a coarser mesh of k-points changes the gradient by 5%.", "By Löwdin's projections, Ni1's d orbitals hold 8.82 electrons, and dxy + dx²−y² − (dxz + dyz)/2 − dz² is −0.11, with z along the axis of Vzz; Ni2's d orbitals hold 8.84 electrons, and dxy + dx²−y² − (dxz + dyz)/2 − dz² is −0.15, with z along the axis of Vzz; Ni5's d orbitals hold 8.83 electrons, and dxy + dx²−y² − (dxz + dyz)/2 − dz² is −0.13, with z along the axis of Vzz. These counts move charge from anions to cations, so they compare only between sites with like neighbours, and to about 0.03 electron. A positive imbalance makes Vzz more positive, but uneven p orbitals, which aren't counted, often outweigh it.", "The gradient at Ni1, Ni2, Ni3, Ni4 and Ni5 is less sure than the known error says. In our repeats of gradients over 0.3 × 10²¹ V/m² that passed our other checks, our DFT code's and VASP's sizes differed by over a quarter at 17 of 48 sites of Ni and 12 of 44 of Ir, against 4% of all others.", "At Sr and Y, a coarser mesh of k-points may change the gradient by up to a quarter, or by 0.04 × 10²¹ V/m² where it is small."]}, "run_times": {"this_property": ["Our DFT code, r²SCAN single point with electric field gradients, 2 runs (12 atoms, spin-polarised): 51 s (504 k-points) and 97 s (1,188 k-points) on 16 vCPUs (AMD EPYC).", "Our DFT code, r²SCAN single point (12 atoms, 504 k-points, spin-polarised): 55 s on 16 vCPUs (AMD EPYC).", "Together these used 54 vCPU-minutes."]}}